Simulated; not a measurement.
{"material": "Cu(111) on Bi₂O₃(−101) (bismite structure)", "family": "metal films on oxides and halides", "design": {"metal": "Cu(111)", "substrate": "Bi2O3(-101)"}, "interface": "Cu(111) on Bi₂O₃(−101) (bismite structure)", "metal_structure": "fcc", "model": "A clean film on a clean face, at 0 K. It is strained to a common cell with at least six of its atoms to a layer, and never to a smaller one or a multiple of that, even where the two lattices match, so it usually meets the face at many different sites. The work of adhesion is the work to part them, or twice the metal's surface energy if that is less. The contact angle follows from it by the Young–Dupré equation.", "method": "r²SCAN+rVV10 with PAW at 450 eV, in the DFT code. The learned potential PET-MAD searched for the face's reconstruction and the film's placing, and DFT relaxed the lowest that it found, with the ceramic's lower half held and the film's outer layers rigid. There is no dipole correction. Each material's crystal and surface energy, and an insulator's band edges, were calculated once beforehand, and aren't among this design's timed runs.", "check_against_measurements": {"summary": "The work of adhesion was compared with published wetting, mostly read at second hand (Harding 1970, Ogino 1973, Li 1992, Gladkikh 2015, and others). Nearly all is of liquid drops, whose works were divided by 0.78, the median ratio of the liquids' measured tensions to the calculated surface energies. On 46 pairs, changes were 0.73 J/m² off, against 0.84 for predicting none, but changes of substrate alone were no better than predicting none, and Fe, Co and Ni on silica came out about 1 J/m² too low. So the least change is supported only for a change of metal. A single contact angle, fitted to all pairs, does better, at 0.60. Pairs that reacted in the laboratory were left out, though some are allowed here, such as Ti on MgO. The angle was not scored, and the height and the barrier are unchecked. Three pairs that were found later, on Y₂O₃ and BaTiO₃, were missed by 0.4 to 0.6 J/m², and leave those figures nearly as they are. Only 16 of the listed crystals were compared, so the rest are unchecked, as are films of Sb, Bi and compounds.", "properties": {"work of adhesion": {"bar": "missed, with an error in a change of 0.73 J/m² where at most 0.45 was allowed, and 73% of signs right where 80% were needed", "least_change_taken_as_resolved": "0.8 J/m²"}}, "failed": {"a work of adhesion's change between two substrates": "an error in a change of 0.68 J/m², against a bar of 0.45 and 0.60 for predicting no change"}}, "warnings": ["There is no spin–orbit coupling, which weakens the bonds of metallic bismuth, and lowers the conduction edge of a compound of lead or bismuth."], "work_of_adhesion_J_per_m2": 0.76, "work_to_part_J_per_m2": 0.76, "work_to_part_before_sides_relax_J_per_m2": 1.08, "work_to_part_by_PET_MAD_J_per_m2": 0.49, "given_back_as_sides_relax_J_per_m2": {"film": 0.05, "ceramic": 0.26}, "contact_angle_degrees": 126, "metal_surface_energy_J_per_m2": 1.85, "ceramic_surface_energy_mean_of_both_faces_J_per_m2": 0.58, "first_layer_above_highest_ceramic_atom_angstrom": 1.76, "first_layer_to_nearest_ceramic_atom": {"Cu–O": {"least_angstrom": 2.0, "mean_angstrom": 3.21, "film_atoms": 23, "film_atoms_near_the_least": 4, "near_means_within_angstrom": 0.35}, "Cu–Bi": {"least_angstrom": 2.84, "mean_angstrom": 3.24, "film_atoms": 23, "film_atoms_near_the_least": 7, "near_means_within_angstrom": 0.35}}, "in_the_top_angstrom_of_a_cell_of_the_bare_face": "4 Bi and 5 O", "area_angstrom2": 121.0, "film_principal_strains": [0.0039, -0.0452], "angle_as_laid_between_film_shortest_in_plane_bond_and_face_shortest_repeat_degrees": 24.8, "k_mesh": [3, 3, 1], "electron_barrier_with_HSE06_edges_eV": 1.55, "ceramic_HSE06_gap_on_its_mesh_eV": 3.32, "barrier_range_over_the_middle_atoms_eV": 0.62, "barrier_definition": "The bulk's HSE06 conduction edge, lined up on the electrostatic potential at the slab's middle atoms, less the slab's r²SCAN+rVV10 Fermi level. The range is the span of those atoms' line-ups. That span is between single sites of a thin, relaxed slab, and isn't the mean's error. In 173 test designs the innermost atoms alone moved the mean by at most about 0.25 eV.", "bulk_HSE06_and_r2SCAN_edges_seconds_on_16_CPUs": 382, "crystals": ["Bi₂O₃ is indexed in P21/c, with a = 5.855 Å, b = 8.078 Å, c = 7.450 Å, β = 112.7°, as DFT relaxed it. It started from the Crystallography Open Database's entry 1526458, which PET-MAD relaxed first."], "structure_relaxed_by_PET_MAD": {"cell_angstrom": [[7.492, 8.078, 0.0], [-7.492, 8.078, 0.0], [0.0, 0.0, 28.711]], "elements": ["O", "O", "O", "O", "Bi", "Bi", "Bi", "Bi", "O", "O", "O", "O", "Bi", "Bi", "Bi", "Bi", "O", "O", "O", "O", "O", "O", "O", "O", "Bi", "Bi", "Bi", "Bi", "O", "O", "O", "O", "Bi", "Bi", "Bi", "Bi", "O", "O", "O", "O", "O", "O", "O", "O", "Bi", "Bi", "Bi", "Bi", "O", "O", "O", "O", "Bi", "Bi", "Bi", "Bi", "O", "O", "O", "O", "O", "O", "O", "O", "Bi", "Bi", "Bi", "Bi", "O", "O", "O", "O", "Bi", "Bi", "Bi", "Bi", "O", "O", "O", "O", "Cu", "Cu", "Cu", "Cu", "Cu", "Cu", "Cu", "Cu", "Cu", "Cu", "Cu", "Cu", "Cu", "Cu", "Cu", "Cu", "Cu", "Cu", "Cu", "Cu", "Cu", "Cu", "Cu", "Cu", "Cu", "Cu", "Cu", "Cu", "Cu", "Cu", "Cu", "Cu", "Cu", "Cu", "Cu", "Cu", "Cu", "Cu", "Cu", "Cu", "Cu", "Cu", "Cu", "Cu", "Cu", "Cu", "Cu", "Cu", "Cu", "Cu", "Cu", "Cu", "Cu", "Cu", "Cu", "Cu", "Cu", "Cu", "Cu", "Cu", "Cu", "Cu", "Cu", "Cu", "Cu", "Cu", "Cu", "Cu", "Cu", "Cu", "Cu", "Cu", "Cu", "Cu", "Cu", "Cu", "Cu", "Cu", "Cu", "Cu", "Cu", "Cu", "Cu", "Cu", "Cu", "Cu", "Cu", "Cu", "Cu", "Cu", "Cu", "Cu"], "positions_angstrom": [[-3.788, 10.399, 5.659], [3.703, 10.399, 5.659], [-0.825, 11.739, 6.012], [-0.825, 3.661, 6.012], [1.277, 2.805, 5.5], [1.277, 10.883, 5.5], [4.377, 8.348, 5.749], [-3.114, 8.348, 5.749], [2.112, 4.674, 5.866], [2.112, 12.753, 5.866], [-0.854, 8.84, 6.08], [6.638, 8.84, 6.08], [-2.949, 12.412, 5.652], [-2.949, 4.333, 5.652], [0.209, 6.964, 5.895], [0.209, 15.043, 5.895], [2.162, 7.916, 6.366], [-5.329, 7.916, 6.366], [5.519, 6.319, 6.51], [-1.972, 6.319, 6.51], [1.11, 2.402, 7.571], [1.11, 10.48, 7.571], [-3.147, 8.539, 7.842], [4.345, 8.539, 7.842], [-1.123, 10.406, 7.797], [-1.123, 2.328, 7.797], [1.833, 4.733, 8.411], [1.833, 12.812, 8.411], [0.348, 6.73, 7.961], [0.348, 14.808, 7.961], [-2.994, 12.288, 7.813], [-2.994, 4.21, 7.813], [-5.216, 8.311, 8.463], [2.276, 8.311, 8.463], [-1.9, 14.018, 8.602], [-1.9, 5.94, 8.602], [-0.283, 12.511, 9.211], [-0.283, 4.432, 9.211], [2.94, 6.463, 9.43], [-4.551, 6.463, 9.43], [-1.375, 9.962, 10.848], [-1.432, 1.8, 10.94], [2.345, 3.942, 10.549], [2.352, 12.049, 10.55], [-3.55, 10.324, 11.193], [3.834, 10.321, 11.201], [6.998, 7.911, 11.586], [-0.4, 7.992, 11.542], [-2.717, 12.206, 11.922], [-2.705, 4.063, 11.96], [-6.26, 9.599, 11.9], [1.301, 9.712, 11.919], [0.029, 11.641, 11.45], [-0.0, 3.452, 11.455], [3.053, 5.704, 11.707], [-4.394, 5.749, 11.716], [5.017, 7.245, 12.373], [-2.416, 7.424, 12.17], [0.751, 6.012, 12.199], [0.819, 14.061, 12.145], [-3.595, 9.975, 13.302], [3.791, 9.849, 13.285], [-0.309, 8.361, 13.641], [7.172, 8.235, 13.696], [-5.931, 9.396, 14.027], [1.477, 9.598, 14.089], [-2.655, 11.962, 14.2], [-2.638, 3.819, 14.195], [2.483, 7.71, 14.652], [-4.894, 7.508, 13.963], [-0.385, 11.934, 13.757], [-0.336, 3.715, 13.745], [-2.651, 7.958, 14.216], [4.831, 8.024, 14.328], [0.799, 5.53, 14.283], [0.936, 13.705, 14.271], [2.651, 4.624, 13.69], [2.656, 12.598, 13.674], [-2.28, 14.026, 15.31], [-2.186, 5.861, 14.847], [-2.698, 3.186, 17.021], [-2.359, 5.679, 16.82], [-4.337, 7.064, 17.014], [-6.276, 8.47, 17.036], [-0.733, 1.797, 16.992], [-0.065, 6.72, 17.036], [-2.029, 8.147, 17.048], [-4.0, 9.512, 17.003], [-5.956, 10.906, 16.975], [-0.411, 4.233, 17.05], [0.253, 9.17, 17.033], [-1.71, 10.565, 16.967], [-3.695, 11.917, 17.044], [1.852, 5.26, 17.046], [2.516, 10.222, 17.017], [0.564, 11.615, 16.993], [-1.378, 13.035, 16.936], [-3.36, 14.383, 16.974], [2.214, 7.744, 16.68], [-4.653, 4.577, 16.996], [-6.581, 6.0, 17.068], [-1.029, 15.513, 17.023], [4.491, 8.837, 17.06], [-2.158, 1.854, 19.103], [-1.843, 4.323, 19.057], [-3.772, 5.711, 19.022], [-5.736, 7.119, 19.105], [-7.705, 8.517, 19.083], [0.444, 5.37, 19.1], [-1.522, 6.752, 19.046], [-3.464, 8.172, 19.084], [-5.416, 9.584, 19.089], [0.119, 2.902, 19.086], [0.794, 7.822, 19.047], [-1.173, 9.227, 19.102], [-3.127, 10.627, 19.088], [-5.09, 12.037, 19.1], [3.03, 8.854, 19.031], [1.096, 10.285, 19.094], [-0.865, 11.699, 19.035], [-2.816, 13.09, 19.082], [2.737, 6.436, 19.003], [-4.113, 3.251, 19.088], [1.428, 12.736, 19.091], [-0.541, 14.135, 19.081], [-2.496, 15.541, 19.075], [-1.63, 0.506, 21.155], [-1.305, 2.965, 21.155], [-3.259, 4.37, 21.155], [-5.213, 5.774, 21.155], [-7.168, 7.179, 21.155], [0.975, 4.018, 21.155], [-0.979, 5.423, 21.155], [-2.933, 6.828, 21.155], [-4.888, 8.233, 21.155], [-6.842, 9.638, 21.155], [1.301, 6.477, 21.155], [-0.653, 7.882, 21.155], [-2.608, 9.287, 21.155], [-4.562, 10.692, 21.155], [3.581, 7.53, 21.155], [1.627, 8.936, 21.155], [-0.328, 10.34, 21.155], [-2.282, 11.745, 21.155], [-4.236, 13.15, 21.155], [3.907, 9.989, 21.155], [1.953, 11.394, 21.155], [-0.002, 12.799, 21.155], [-1.956, 14.204, 21.155], [-2.716, 3.082, 23.211], [-2.39, 5.54, 23.211], [-4.345, 6.945, 23.211], [-6.299, 8.35, 23.211], [-0.762, 1.677, 23.211], [-0.11, 6.594, 23.211], [-2.065, 7.999, 23.211], [-4.019, 9.404, 23.211], [-5.973, 10.809, 23.211], [-0.436, 4.135, 23.211], [0.215, 9.052, 23.211], [-1.739, 10.458, 23.211], [-3.693, 11.862, 23.211], [1.844, 5.189, 23.211], [2.495, 10.106, 23.211], [0.541, 11.511, 23.211], [-1.413, 12.916, 23.211], [-3.368, 14.321, 23.211], [2.17, 7.648, 23.211], [-4.67, 4.487, 23.211], [-6.625, 5.892, 23.211], [-1.088, 15.375, 23.211], [4.45, 8.701, 23.211]]}, "structure_relaxed_by_DFT": {"cell_angstrom": [[7.492, 8.078, 0.0], [-7.492, 8.078, 0.0], [0.0, 0.0, 28.711]], "elements": ["O", "O", "O", "O", "Bi", "Bi", "Bi", "Bi", "O", "O", "O", "O", "Bi", "Bi", "Bi", "Bi", "O", "O", "O", "O", "O", "O", "O", "O", "Bi", "Bi", "Bi", "Bi", "O", "O", "O", "O", "Bi", "Bi", "Bi", "Bi", "O", "O", "O", "O", "O", "O", "O", "O", "Bi", "Bi", "Bi", "Bi", "O", "O", "O", "O", "Bi", "Bi", "Bi", "Bi", "O", "O", "O", "O", "O", "O", "O", "O", "Bi", "Bi", "Bi", "Bi", "O", "O", "O", "O", "Bi", "Bi", "Bi", "Bi", "O", "O", "O", "O", "Cu", "Cu", "Cu", "Cu", "Cu", "Cu", "Cu", "Cu", "Cu", "Cu", "Cu", "Cu", "Cu", "Cu", "Cu", "Cu", "Cu", "Cu", "Cu", "Cu", "Cu", "Cu", "Cu", "Cu", "Cu", "Cu", "Cu", "Cu", "Cu", "Cu", "Cu", "Cu", "Cu", "Cu", "Cu", "Cu", "Cu", "Cu", "Cu", "Cu", "Cu", "Cu", "Cu", "Cu", "Cu", "Cu", "Cu", "Cu", "Cu", "Cu", "Cu", "Cu", "Cu", "Cu", "Cu", "Cu", "Cu", "Cu", "Cu", "Cu", "Cu", "Cu", "Cu", "Cu", "Cu", "Cu", "Cu", "Cu", "Cu", "Cu", "Cu", "Cu", "Cu", "Cu", "Cu", "Cu", "Cu", "Cu", "Cu", "Cu", "Cu", "Cu", "Cu", "Cu", "Cu", "Cu", "Cu", "Cu", "Cu", "Cu", "Cu", "Cu"], "positions_angstrom": [[-3.788, 10.399, 5.659], [3.703, 10.399, 5.659], [-0.825, 11.739, 6.012], [-0.825, 3.661, 6.012], [1.277, 2.805, 5.5], [1.277, 10.883, 5.5], [4.377, 8.348, 5.749], [-3.114, 8.348, 5.749], [2.112, 4.674, 5.866], [2.112, 12.753, 5.866], [-0.854, 8.84, 6.08], [6.638, 8.84, 6.08], [-2.949, 12.412, 5.652], [-2.949, 4.333, 5.652], [0.209, 6.964, 5.895], [0.209, 15.043, 5.895], [2.162, 7.916, 6.366], [-5.329, 7.916, 6.366], [5.519, 6.319, 6.51], [-1.972, 6.319, 6.51], [1.11, 2.402, 7.571], [1.11, 10.48, 7.571], [-3.147, 8.539, 7.842], [4.345, 8.539, 7.842], [-1.123, 10.406, 7.797], [-1.123, 2.328, 7.797], [1.833, 4.733, 8.411], [1.833, 12.812, 8.411], [0.348, 6.73, 7.961], [0.348, 14.808, 7.961], [-2.994, 12.288, 7.813], [-2.994, 4.21, 7.813], [-5.216, 8.311, 8.463], [2.276, 8.311, 8.463], [-1.9, 14.018, 8.602], [-1.9, 5.94, 8.602], [-0.283, 12.511, 9.211], [-0.283, 4.432, 9.211], [2.94, 6.463, 9.43], [-4.551, 6.463, 9.43], [-1.349, 9.952, 10.777], [-1.42, 1.791, 10.883], [2.362, 3.941, 10.511], [2.359, 12.036, 10.517], [-3.514, 10.323, 11.15], [3.842, 10.312, 11.179], [7.008, 7.888, 11.526], [-0.367, 7.966, 11.487], [-2.685, 12.201, 11.86], [-2.687, 4.05, 11.912], [-6.249, 9.595, 11.821], [1.332, 9.696, 11.874], [0.036, 11.631, 11.43], [-0.012, 3.438, 11.431], [3.061, 5.679, 11.688], [-4.394, 5.74, 11.703], [5.033, 7.256, 12.29], [-2.388, 7.414, 12.086], [0.743, 5.996, 12.154], [0.808, 14.026, 12.087], [-3.575, 9.95, 13.24], [3.805, 9.839, 13.25], [-0.309, 8.366, 13.574], [7.189, 8.223, 13.623], [-5.917, 9.386, 13.94], [1.491, 9.577, 14.046], [-2.631, 11.953, 14.196], [-2.631, 3.808, 14.172], [2.487, 7.674, 14.597], [-4.892, 7.487, 13.814], [-0.377, 11.916, 13.739], [-0.339, 3.685, 13.714], [-2.648, 7.933, 14.135], [4.825, 7.981, 14.277], [0.803, 5.512, 14.244], [0.937, 13.712, 14.231], [2.629, 4.563, 13.628], [2.646, 12.578, 13.621], [-2.296, 13.986, 15.223], [-2.176, 5.848, 14.786], [-2.683, 3.19, 17.007], [-2.337, 5.686, 16.771], [-4.312, 7.072, 17.026], [-6.255, 8.474, 17.022], [-0.716, 1.801, 17.003], [-0.051, 6.723, 17.033], [-2.015, 8.15, 17.028], [-3.983, 9.513, 17.008], [-5.938, 10.908, 17.003], [-0.393, 4.238, 17.039], [0.264, 9.176, 17.024], [-1.702, 10.579, 16.986], [-3.682, 11.926, 17.047], [1.863, 5.267, 17.039], [2.527, 10.23, 17.007], [0.578, 11.626, 16.999], [-1.359, 13.052, 16.924], [-3.338, 14.389, 16.929], [2.228, 7.755, 16.646], [-4.634, 4.587, 17.001], [-6.559, 6.01, 17.05], [-1.009, 15.527, 17.043], [4.505, 8.836, 17.034], [-2.157, 1.852, 19.091], [-1.839, 4.325, 19.041], [-3.766, 5.713, 19.03], [-5.734, 7.121, 19.097], [-7.694, 8.525, 19.09], [0.448, 5.372, 19.098], [-1.517, 6.754, 19.035], [-3.455, 8.176, 19.083], [-5.41, 9.584, 19.09], [0.122, 2.907, 19.087], [0.804, 7.823, 19.041], [-1.168, 9.226, 19.089], [-3.122, 10.629, 19.093], [-5.087, 12.039, 19.094], [3.037, 8.857, 19.021], [1.101, 10.286, 19.09], [-0.859, 11.701, 19.041], [-2.808, 13.095, 19.063], [2.747, 6.436, 18.989], [-4.109, 3.25, 19.082], [1.434, 12.738, 19.087], [-0.535, 14.135, 19.069], [-2.49, 15.539, 19.061], [-1.634, 0.507, 21.146], [-1.308, 2.965, 21.146], [-3.262, 4.37, 21.146], [-5.216, 5.775, 21.146], [-7.171, 7.18, 21.146], [0.972, 4.019, 21.146], [-0.982, 5.424, 21.146], [-2.936, 6.829, 21.146], [-4.891, 8.234, 21.146], [-6.845, 9.639, 21.146], [1.298, 6.478, 21.146], [-0.656, 7.882, 21.146], [-2.611, 9.287, 21.146], [-4.565, 10.692, 21.146], [3.578, 7.531, 21.146], [1.624, 8.936, 21.146], [-0.331, 10.341, 21.146], [-2.285, 11.746, 21.146], [-4.239, 13.151, 21.146], [3.904, 9.99, 21.146], [1.949, 11.395, 21.146], [-0.005, 12.8, 21.146], [-1.959, 14.205, 21.146], [-2.719, 3.082, 23.202], [-2.394, 5.541, 23.202], [-4.348, 6.946, 23.202], [-6.302, 8.351, 23.202], [-0.765, 1.677, 23.202], [-0.114, 6.595, 23.202], [-2.068, 8.0, 23.202], [-4.022, 9.404, 23.202], [-5.976, 10.809, 23.202], [-0.439, 4.136, 23.202], [0.212, 9.053, 23.202], [-1.742, 10.458, 23.202], [-3.696, 11.863, 23.202], [1.841, 5.19, 23.202], [2.492, 10.107, 23.202], [0.538, 11.512, 23.202], [-1.416, 12.917, 23.202], [-3.371, 14.322, 23.202], [2.166, 7.648, 23.202], [-4.674, 4.487, 23.202], [-6.628, 5.892, 23.202], [-1.091, 15.375, 23.202], [4.446, 8.702, 23.202]]}, "notes_on_the_results": {"warnings": ["The ceramic's top, from which the height is taken, is at its highest O, and 1.14 Å above the bare face's. Of the atoms in its outer 1 Å, 8 of 12 O have risen by 0.15 to 1.15 Å and 8 of 8 Bi have risen by 0.15 to 0.36 Å. The rest have kept their heights within 0.1 Å.", "In every placing that PET-MAD tried, some atom left its layer, so this interface is not abrupt."]}, "run_times": ["search of a film's placings with PET-MAD (172 atoms): 222 s on 16 vCPUs (AMD EPYC).", "r²SCAN+rVV10 relaxation of a slab, 5 runs (80 to 172 atoms): 118 to 874 s each on 16 vCPUs (AMD EPYC, Intel Xeon).", "r²SCAN+rVV10 levels of a slab (172 atoms): 267 s on 16 vCPUs (AMD EPYC)."]}